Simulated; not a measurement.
{"formula": "Hf2MnCo", "space_group": "P4/mmm", "property": "surface energy and work function", "of": {"face": "(0 0 1)", "terminations": ["Mn, with Hf at 1.54 Å beneath it as cut", "Hf, with Co at 1.60 Å beneath it as cut"]}, "method": {"name": "r²SCAN on a slab", "program": "dft", "known_error": "In our r²SCAN tests on four faces of Fe and Ni, work functions were 0.25 to 1.0 eV too low, and Fe's mean surface energy matched measurement; other magnets' are untested."}, "notes": ["The slab was started in the crystal's magnetic order, and no other was tried at the face.", "The surface stress is rough: in our test on one face of a metal, it went from 0.8 to 1.9 N/m with the mesh and the thickness.", "The moments are sizes, for each element's outermost atoms, however deep those lie. Each is within a sphere whose radius is about 0.4 of its atom's shortest bond, so a change in that bond at the face changes the value by that alone.", "The cut breaks 40.3 Hf–Mn (2.71 Å), 10.1 Hf–Hf (3.08 Å) and 10.1 Mn–Co (3.14 Å) bonds per nm², for the two new faces together.", "The slab's two sides differ, so its energy and stress are their means, and any pair of numbers is in the order of the terminations.", "The slab is bare and stoichiometric. A learned potential (PET-OMat) chose its cut and starting positions, from which r²SCAN relaxed it, with its middle held. A reconstruction may have been missed, and no other thickness was tried.", "The values leave out spin–orbit coupling.", "The remaining notes are on the crystal's structure and ground state.", "r²SCAN puts the magnetic metals Cr, Fe and Co too low in energy beside many of their compounds, so one that has been made can seem unstable, most of all where that element is among its competing phases.", "r²SCAN can give a metal moments that are too large, or that the real one lacks, and can choose the wrong order."], "caution": "The crystal's structure or ground state is in some doubt; see the notes after the results.", "structure": {"cell": {"a": 3.152, "c": 6.285}, "sites": [["Hf", "2g", 0, 0, 0.2452], ["Mn", "1c", 0.5, 0.5, 0], ["Co", "1d", 0.5, 0.5, 0.5]], "relaxed_in": "r²SCAN", "starting_structure": "a calculated one from the Alexandria database", "slab": {"atoms": 8, "thickness_A": 12.6, "surface_cell": {"a": 3.15, "b": 3.15, "gamma": 90.0}}}, "values": {"mean_surface_energy_J_per_m2": 1.82, "work_function_eV": [3.54, 3.92], "mean_tensile_surface_stress_averaged_over_directions_N_per_m": 2.5, "outer_atoms_move_out_from_slab_middle_A": [{"Mn": 0.3}, {"Hf": -0.03}], "moment_within_spheres_of_topmost_atoms_μB": [{"Mn": 4.1, "Co": 1.3}, {"Mn": 0.35, "Co": 1.42}], "their_moment_within_spheres_in_the_crystal_μB": [{"Mn": 0.46, "Co": 1.17}, {"Mn": 0.46, "Co": 1.17}]}, "ground_state": {"method": "r²SCAN", "program": "dft", "energy_above_hull_meV_per_atom": 66, "magnetic_order": "ferrimagnetic", "kind_of_order_is_decided_in_this_method": false}, "notes_on_the_results": {"notes": ["Another cut of this face gives 2.39 J/m², as the mean of its two sides.", "The remaining notes are on the crystal's structure and ground state.", "Learned potentials relaxed some other structures of this formula and put them higher, and DFT didn't calculate them, so one may still be lower."]}, "run_times": {"this_property": ["The learned potential PET-OMat, first guess at the structure, which DFT may not use (4 atoms): 8 s on 4 vCPUs (AMD EPYC).", "The learned potential PET-OMat, screening and relaxations of candidate slabs, 3 runs (at most 96 atoms): from 20 s (1 face) to 98 s (14 faces) on 16 vCPUs (AMD EPYC), summing to 2.4 min.", "r²SCAN relaxation in a fixed cell, 5 runs (spin-polarised, cell with vacuum): from 50 s (8 atoms, 144 k-points, 5 steps) to 3.5 min (16 atoms, 72 k-points, 5 steps) on 16 vCPUs (Intel Xeon), summing to 10 min.", "r²SCAN single point, 4 runs (spin-polarised): from 61 s (8 atoms, 1,890 k-points) to 11 min (32 atoms, 90 k-points, cell with vacuum) on 16 vCPUs (Intel Xeon), summing to 20 min.", "r²SCAN single point, 5 runs (spin-polarised): from 76 s (4 atoms, 3,564 k-points) to 3.5 min (4 atoms, 3,780 k-points) on 4 vCPUs (Intel Xeon), summing to 12 min.", "Together these used 9.5 vCPU-hours.", "These runs were for 5 cuts of its faces together."]}}